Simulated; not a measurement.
{"fragment": "SiClI", "formula": "SiClI", "face": "NiSi₂(111)", "about": "Part of a network of reactions for the thermal atomic layer deposition of NiSi2 on itself. The slab was cut from the crystal at rev-vdW-DF2's lattice (a = 5.437 Å), and is 10.9 Å thick, with its lowest 50% of atoms held and Si outermost. In rev-vdW-DF2 it had the lowest surface energy of 18 endings of 9 low-index faces that aren't polar, each in its smallest cell, at chemical potentials midway between those of the film's equilibria with its two neighbouring solids. In rev-vdW-DF2's tests of this slab with Cl, CO and an adatom, a finer k-mesh than the energies' moved an energy of adsorption by up to 0.02 eV (2.5%), a wider cell (where the site was the same) by 0.009 eV (1.1%), and more held layers by 0.01 eV (1.2%), where the percentages are of those energies' mean size.", "method": "Plane-wave PAW DFT. rev-vdW-DF2 made the structures and vibrations, from starts that learned potentials proposed, and r²SCAN+rVV10, optB88-vdW and RPBE are single points on those structures. optB88-vdW is close kin to rev-vdW-DF2, so their agreement shows little, and RPBE has no dispersion, so it binds large fragments too weakly. A star marks what is adsorbed. Each fragment is alone in its cell on a clean face, where a film that grows is crowded and rough. Energies are electronic, with no zero-point energy unless they say so. The slab is Ni36Si72, with its lowest 54 atoms held, in a cell of 1.15 nm² by 27.5 Å, with a dipole correction. Its k-mesh is 2×2 shifted for structures and 3×3 shifted for energies, which are extrapolated from a Gaussian smearing of 0.2 eV. Each energy had a search for lower electronic states. rev-vdW-DF2's also tested for a magnet, and the other methods have spin only where it found one. Free molecules and solids were relaxed in rev-vdW-DF2 too, in cells and meshes of their own, and each method has one cutoff for them and the slab. Atoms count as bonded within 1.22 times the sum of their covalent radii plus 0.1 Å, and hollows of different stacking aren't told apart. Wavenumbers are with the slab held still, so by the reduced mass the stretch of a bond to one of its atoms is too low, by up to about half where that atom is much the lighter.", "search": "The learned potential PET-MAD relaxed 112 starts, which were made by docking it at random sites. It then tried 64 changes to the lowest. Another learned potential relaxed 144 more starts. DFT relaxed 3 of the proposed structures.", "known_errors": ["Against 9 binding energies of H, O and small molecules on Ru, Rh and Ir, derived from measurements, the mean absolute error was 0.33 eV (29% of the mean size) in rev-vdW-DF2, 0.49 (43%) in r²SCAN+rVV10, 0.33 (29%) in optB88-vdW and 0.29 (25%) in RPBE. In rev-vdW-DF2, all of them were too strong. RPBE's error is mostly that of NH₃ and two alkanes, which it binds too weakly or not at all. In rev-vdW-DF2, 7 differences between them of over 0.2 eV (0.61 on average) were 25% off, and 100% had the right sign. So rev-vdW-DF2 missed our pass mark (0.2 eV and 25%, with differences under 50% off and 85% right in sign). Trends between faces are barely tested. No measured case had a halogen, a precursor or a large ligand, or was on Mo or a compound.", "A random 75 early fragments were searched again, about three times as hard and from another seed. In rev-vdW-DF2 that found a state over 0.1 eV lower (3% of a mean formation energy) in 6 of them, by at most 0.8 eV. The larger ones among them had had about 50 to 65 starts on PET-MAD, where later ones have 112."], "first_starts_that_became_something_else_on_PET-MAD": {"SiI* + Cl*": 8, "SiCl* + I*": 5}, "formation_energy_eV": {"reaction": "HCl(g) + SiH4(g) + HI(g) → SiClI* + 3 H2(g)", "rev-vdW-DF2": -2.05, "r²SCAN+rVV10": -2.01, "optB88-vdW": -2.11, "RPBE": -1.29, "range": "0.82 eV, 44% of their mean size (0.10 eV without RPBE)", "signs": "agree"}, "in_rev-vdW-DF2": {"bonded": "Si to 2 Si", "bonds_to_the_slab_Å": {"Si2–Si(s)": [2.43, 2.43]}, "own_bonds_Å": {"Cl1–Si2": 2.11, "Si2–I3": 2.54}, "bader_charge_e": -0.14, "bader_charges_e": {"Cl1": -0.73, "Si2": 0.97, "I3": -0.38}, "work_function_eV": {"clean": 4.74, "with_it": 5.0}, "largest_move_of_a_slab_atom_Å": 0.23, "wavenumbers_cm-1": "20 26 61 69 88 143 271 332 464", "structure_Å": "Cl1 0.00 0.00 3.23; Si2 1.29 -0.74 1.73; I3 3.17 -1.83 3.04; Si(s) 0.34 -2.27 0.10; Si(s) 2.14 0.84 0.10"}, "doubts": ["Some of these results are doubtful; see the notes after them."], "notes_on_the_results": {"doubts": ["In DFT 1 of its 3 starts didn't stay whole, and the lowest of those became SiCl* + I*, so this minimum may be a high and short-lived one, whose energy is no guide to how strongly the face binds it."]}, "run_times": ["a search for a fragment's poses with the learned potential PET-MAD (111 atoms): 560 s on 16 vCPUs (Intel Xeon).", "relaxations with a learned potential, and not DFT (111 atoms): 19 s on one shared H100.", "rev-vdW-DF2 relaxation of a slab, 4 runs (108 to 111 atoms): 33 to 496 s each on 16 vCPUs (AMD EPYC, Intel Xeon).", "rev-vdW-DF2 single point on a slab, with a search for lower electronic states, 3 runs (108 to 111 atoms): 26 to 748 s each on 16 vCPUs (AMD EPYC, Intel Xeon).", "r²SCAN+rVV10 single point on a slab, with a search for lower electronic states, 2 runs (108 to 111 atoms): 128 to 375 s each on 16 vCPUs (AMD EPYC, Intel Xeon).", "optB88-vdW single point on a slab, with a search for lower electronic states, 2 runs (108 to 111 atoms): 47 to 102 s each on 16 vCPUs (AMD EPYC, Intel Xeon).", "RPBE single point on a slab, with a search for lower electronic states, 2 runs (108 to 111 atoms): 45 to 135 s each on 16 vCPUs (AMD EPYC, Intel Xeon).", "rev-vdW-DF2 force constants of an adsorbate by finite differences in the DFT code (111 atoms): 822 s on 16 vCPUs (Intel Xeon)."]}